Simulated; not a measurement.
{"formula": "Zr5Pd", "space_group": "P4/mmm", "property": "plasma frequency and Fermi velocity", "method": {"name": "r²SCAN", "program": "The DFT code and BoltzTraP2 26.3.1", "known_error": "In our tests on 28 metals, its plasma frequencies missed the measured ones by 13% in the median and were mostly too high, most of all in the magnets Fe and FeSn, at 1.7 and 2.6 times the measured."}, "notes": ["BoltzTraP2 interpolated the bands from 1012 irreducible k-points. The sums over the Fermi surface are at 300 K, without spin–orbit coupling. The plasma frequency is Drude's, unscreened. All electrons are taken to have one mean free path λ, which isn't calculated. Correlations that make electrons heavier are left out."], "structure": {"cell": {"a": 3.274, "c": 12.126}, "sites": [["Zr", "1a", 0, 0, 0], ["Zr", "2g", 0, 0, 0.3573], ["Zr", "2h", 0.5, 0.5, 0.1827], ["Pd", "1d", 0.5, 0.5, 0.5]], "relaxed_in": "r²SCAN", "starting_structure": "a calculated one from the Alexandria database"}, "values": {"plasma_frequency_eV": 4.06, "rms_fermi_velocity_1e5_m_per_s": 3.6, "resistivity_times_mean_free_path_1e-16_ohm_m2": 11.5, "lowest_plasma_frequency_eV": 2.83, "highest_plasma_frequency_eV": 4.55, "resistivity_times_mean_free_path_along_best_axis_1e-16_ohm_m2": 9.31, "resistivity_times_mean_free_path_along_worst_axis_1e-16_ohm_m2": 22.0}, "ground_state": {"method": "r²SCAN", "program": "dft", "energy_above_hull_meV_per_atom": 38, "magnetic_order": "none"}, "notes_on_the_results": {"notes": ["The plasma frequency is 4.55 eV in the ab plane and 2.83 along c, with a root mean square of 4.06. On their own k-mesh, these sums have 1.05 states per eV and atom at the Fermi level.", "The resistivity times λ is 9.31 × 10⁻¹⁶ Ω m² in the ab plane and 22.0 along c, with a harmonic mean of 11.5."]}, "run_times": {"this_property": ["r²SCAN single point with band energies, 2 runs (6 atoms, 324 k-points): 11 s (bands at 72 k-points) and 15 s (bands at 164 k-points) on 4 vCPUs (AMD EPYC).", "r²SCAN single point with band energies, 5 runs (6 atoms, 324 k-points): from 8 s (bands at 320 k-points) to 15 s (bands at 1,012 k-points) on 16 vCPUs (AMD EPYC), summing to 50 s.", "BoltzTraP2, band interpolation and Boltzmann transport, 4 runs (6 atoms, 8 bands): from 4 s (72 irreducible k-points) to 9 s (1,012 irreducible k-points) on 4 vCPUs (AMD EPYC), summing to 21 s.", "Together these used 16 vCPU-minutes."]}}